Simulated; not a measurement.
{"formula": "BiSnSbO6", "space_group": "P312", "property": "point defect", "of": {"defect": "interstitial H"}, "method": {"name": "r²SCAN supercell at one k-point, searched from several starting structures in PBEsol, corrected for its size, and set against HSE06's band edges", "program": "VASP 6.6.1, with our DFT code for the band edges and the permittivity, and pydefect 0.10.1 for the correction"}, "notes": ["Charges from +1 to −1 were calculated, in a supercell of 72 atoms whose images lie 9.9 Å apart. There, at one mean-value k-point, away from Γ, VASP relaxed ten defect structures with PBEsol, and then, with r²SCAN, the best at each charge that the defect held. A relaxation stops, often at its first step in the second functional, once it is predicted to gain under 4 meV more in the first or 8 meV in the second, and that gain is counted. One that runs out of steps may have up to 50 meV left. The size correction (after Kumagai and Oba) uses a static permittivity of 23 to 25 by axis.", "Only its likeliest places were calculated, so a lower one may have been missed. Only the nearest neighbours are listed, so longer bonds may be left out. In such a compound of Bi, HSE06's gap may be too wide as well as too narrow, and the levels' depths err with it. The edges' error also passes into the formation energies of charged states, and of those with a shallow or localised carrier.", "The remaining notes are on the crystal's structure and ground state.", "With spin–orbit coupling a gap in r²SCAN is usually too narrow, so it needn't be nearer the real one than the gap without."], "caution": "Some of these results are doubtful; see the notes after them.", "values": {"host_band_gap_eV": 3.45, "stable_charges": null, "transition_levels": [{"charges": "+1/0", "above_valence_band_eV": null, "below_conduction_band_eV": null}, {"charges": "0/-1", "above_valence_band_eV": null, "below_conduction_band_eV": null}], "formation_energy_with_fermi_level_at_valence_band_top_eV": {"+1": -1.52, "0": null, "-1": 4.41}, "formation_energy_with_fermi_level_in_mid_gap_eV": 0.2, "growth_for_these_energies": {"favours_the_defect": "most", "chemical_potentials_from_elements_at_0_K_eV": {"H": -0.71}, "in_equilibrium_with": ["H₂ gas at 1000 K and 1 bar"]}, "unpaired_electrons": {"+1": 0, "0": 1, "-1": 0}}, "structure": {"cell": {"a": 5.357, "c": 4.965}, "sites": [["Bi", "1a", 0, 0, 0], ["Sn", "1d", "1/3", "2/3", 0.5], ["Sb", "1f", "2/3", "1/3", 0.5], ["O", "6l", 0.3697, 0.01, 0.2791]], "relaxed_in": "r²SCAN", "starting_structure": "a calculated one, made by putting other elements into a structure from the Materials Project or the Crystallography Open Database and relaxing it with the learned potential PET-OMat"}, "ground_state": {"method": "r²SCAN", "program": "our DFT code", "energy_above_hull_meV_per_atom": 30, "magnetic_order": "none"}, "notes_on_the_results": {"notes": ["Aligned by the mean electrostatic potential, HSE06's valence-band top lies 0.48 eV below r²SCAN's, and its conduction-band bottom 0.21 eV above r²SCAN's, whose gap is 2.76 eV with the supercell's settings. These values leave out spin–orbit coupling, which narrows the ground state's gap by 0.39 eV. Unless it is said below, a deep level stays put while those edges move, so its depth changes by that edge's shift.", "At a charge of +1, it has 1 O at 1.05 Å. At a charge of −1, it has 1 O at 1.01 Å, and one O atom has moved 0.8 Å towards it. At a charge of 0 the defect has the localised electron. 30% of its orbital is on one Sb, with 50% in all on five O nearby. The Sb's 6 bonds to O, of 1.97 to 2.12 Å, lengthen by between 0.03 and 0.32 Å.", "The following capture's numbers are only for information, and aren't settled, since the energy of one of its two charges isn't. At a charge of 0 the defect can capture a hole from the valence-band top, which frees 2.93 eV. The atoms then move, by 2.6 amu^½ Å in mass-weighted distance, and give 1.47 eV to phonons, so the emission peaks at 1.46 eV. Of that relaxation, 0.30 eV is the correction for the cell's size, mostly for the ions' polarisation beyond it. The motion and its forces are only those within the cell. By the forces that set off that motion, the phonons' mean energy is 61 meV, and so the Huang–Rhys factor is 24. That makes the band 0.70 eV wide at half its height in the cold, and 0.77 eV at 300 K. The two states' parabolas cross 0.36 eV up, which is the classical barrier to capture without light. Any error in HSE06's gap passes into these energies.", "In r²SCAN the lowest state at a charge of −1 came from the proton's own structure, and lies 1.14 eV below the best from the other starting structures. From +1 to that state the H stays bonded to O, and one Sb–O bond lengthens from 2.12 to 2.72 Å.", "At a charge of 0 the electron is loosely trapped. In our tests such ones came out up to 1.1 eV deeper than in HSE06, so that charge's energy and levels aren't settled. H is bonded at −1 as it is at +1, so it isn't a hydride there, and the two electrons are on the host.", "These numbers aren't settled, and are only for information. The charges that came out stable are +1, 0 and −1. With the Fermi level at the valence-band top, the formation energy came out at 1.40 eV at a charge of 0. A localised carrier's energy is from an orbital of the distorted cell without it, and moves with its band edge from r²SCAN to HSE06. Counted from the valence-band top, the runs put the level (+1/0) at 2.93 eV and the level (0/−1) at 3.00 eV.", "H₂ is taken as no richer than at 1000 K and 1 bar, and all else is at 0 K. Steam and hydrogen's other gaseous compounds are counted only as solids at 0 K, so in a crystal that hydrogen reduces easily the true formation energy is higher. With the Fermi level less than 1.52 eV above the valence-band top its energy is below zero, so it would form until it had pushed the Fermi level back.", "Another form of this crystal is 1 meV per atom lower, so this one may be unstable to a distortion that this supercell can't hold.", "The remaining notes are on the crystal's structure and ground state.", "Without spin–orbit coupling, a wide gap in r²SCAN of an oxide of Bi is typically within about 10% of the measured edge of absorption."], "on_the_method": {"known_error": "This sort of defect wasn't checked systematically, but donors' levels deeper than 0.1 eV were 0.4 eV from measured ones on average, and anion vacancies' 0.6 eV; formation energies were 0.5 eV off for Schottky and Frenkel pairs, nearly all in halides, and a like calculation of neutral oxygen vacancies was 0.8 eV off."}}, "run_times": {"this_property": ["Our DFT code, r²SCAN single point (9 atoms, 96 k-points): 7 s on 4 vCPUs (AMD EPYC).", "Our DFT code, HSE06 single point with band energies (9 atoms, 96 k-points, bands at 2 k-points): 46 s on 16 vCPUs (Intel Xeon).", "Our DFT code, r²SCAN single point with band energies (9 atoms, 150 k-points, bands at 4 k-points): 14 s on 4 vCPUs (Intel Xeon).", "Our DFT code, r²SCAN DFPT Γ-point phonons, permittivity and Born charges with their ground state (9 atoms, 96 k-points, further k-points of its own for the field's response): 39 s on 16 vCPUs (Intel Xeon).", "pydefect, finite-size charge corrections, 16 runs: 3 to 4 s each on 4 vCPUs (AMD EPYC), summing to 53 s.", "Its runs, timed or not, include those on the perfect crystal, and any on an element, but not those behind its hull of competing phases."]}}